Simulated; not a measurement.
{"formula": "AgBS2", "space_group": "R3c", "property": "point defect", "of": {"defect": "Co on Ag's site"}, "method": {"name": "r²SCAN supercell at one k-point, searched from several starting structures in PBEsol, corrected for its size, and set against HSE06's band edges", "program": "VASP 6.6.1, with our DFT code for the band edges and the permittivity, and pydefect 0.10.1 for the correction", "known_error": "Twenty-nine levels of Ti to Cu, nearly all in tetrahedral semiconductors, were 0.2 eV from measured ones on average, but both in gaps of over 3.5 eV were 0.8 too high; formation energies were 0.5 eV off for Schottky and Frenkel pairs, nearly all in halides, and a like calculation of neutral oxygen vacancies was 0.8 eV off."}, "notes": ["Charges from +4 to −2 were calculated, in a supercell of 48 atoms whose images lie 10.2 Å apart. There, at one mean-value k-point, away from Γ, VASP relaxed 37 defect structures with PBEsol, and then, with r²SCAN, the best at each charge that the defect held. A relaxation stops, often at its first step in the second functional, once it is predicted to gain under 4 meV more in the first or 8 meV in the second, and that gain is counted. One that runs out of steps may have up to 50 meV left. The size correction (after Kumagai and Oba) uses a static permittivity of 5.0 to 7.4 by axis.", "Only the nearest neighbours are listed, so longer bonds may be left out.", "The remaining notes are on the crystal's structure and ground state.", "r²SCAN puts Cu's and Ag's filled d levels too high, so such a compound's gap is typically 0.6 to 1.1 eV too narrow, and can close."], "caution": "Some of these results are doubtful; see the notes after them.", "structure": {"cell": {"a": 15.517, "c": 7.322}, "sites": [["Ag", "18b", 0.0131, 0.4686, 0], ["B", "18b", 0.021, 0.1208, 0.6265], ["S", "18b", 0.0429, 0.2461, 0.6417], ["S", "18b", 0.131, 0.0229, 0.1217]], "relaxed_in": "r²SCAN", "starting_structure": "a guess, made by putting other elements into another crystal's structure, and relaxing or resizing it with learned potentials"}, "values": {"stable_charges": null, "transition_levels": null, "formation_energy_with_fermi_level_at_valence_band_top_eV": null, "formation_energy_with_fermi_level_in_mid_gap_eV": null}, "ground_state": {"method": "r²SCAN", "program": "our DFT code", "energy_above_hull_meV_per_atom": 0, "magnetic_order": "none"}, "notes_on_the_results": {"notes": ["The band edges are HSE06's, by our DFT code, 3.0 eV apart. Aligned by the mean electrostatic potential, HSE06's valence-band top lies 0.47 eV below r²SCAN's, and its conduction-band bottom 0.24 eV above r²SCAN's, whose gap is 2.33 eV with the supercell's settings. Unless it is said below, a deep level stays put while those edges move, so its depth changes by that edge's shift.", "The defect's levels aren't settled, since at a charge of +4 the whole cell rearranged. Started from the same rearrangement, the perfect supercell gains nothing that matters in PBEsol, so the rearrangement is the defect's own, and reaches too far for this cell.", "The study goes on without counting those runs of the defect, so none of the numbers below is settled. That leaves no calculated state at a charge of +4, though one there may be stable. It may lie far lower, so any formation energy below may be far too high, and any charge beyond those that were calculated is a guess. As the Fermi level rises through the gap, the defect's charge goes from +1 to 0, then −1, then −2. (+1/0) lies 0.99 eV above the valence-band top and 2.04 eV below the conduction-band bottom. (0/−1) lies 2.07 eV above the valence-band top and 0.96 eV below the conduction-band bottom. (−1/−2) lies 2.93 eV above the valence-band top and 0.10 eV below the conduction-band bottom.", "At a charge of +1, with three unpaired electrons and 88% of the atoms' spin on one Co, it has 3 S at 2.27 to 2.33 Å, where Ag had 3 S at 2.51 to 2.55 Å, and lies 0.3 Å off the site. At a charge of 0, with two unpaired electrons and 98% of the atoms' spin on one Co, it has 3 S at 2.31 to 2.35 Å, where Ag had 3 S at 2.51 to 2.55 Å. At a charge of −1, with one unpaired electron and 83% of the atoms' spin on one Co, it has 2 B at 2.07 to 2.11 Å, 3 S at 2.20 to 2.39 Å and 1 Ag at 2.88 Å, where Ag had 3 S at 2.51 to 2.55 Å (of which 1 S is now 3.98 Å away), and lies 1.7 Å off the site, and one Ag atom has moved 1.1 Å towards the defect's site. At a charge of −2, it has 2 B at 1.96 to 2.03 Å, 3 S at 2.20 to 2.39 Å and 1 Ag at 2.66 Å, where Ag had 3 S at 2.51 to 2.55 Å (of which 1 S is now 4.06 Å away), and lies 1.7 Å off the site, and one Ag atom has moved 1.3 Å towards the defect's site.", "Formation energy, not settled: 1.44 eV with the Fermi level in mid-gap (0.45 eV at the valence-band top and 0.37 eV at the conduction-band bottom), under the conditions of growth that favour the defect most, with chemical potentials, counted from the elements at 0 K, of −0.67 eV for Co and 0.00 eV for Ag, in equilibrium with elemental Ag, solid B₂S₃ from our own calculations and solid AgCoS₂ from OQMD.", "At a charge of +1 the defect can capture an electron from the conduction-band bottom, which frees 2.04 eV. Its luminescence isn't settled, since its levels aren't, so these numbers are only for information. The atoms then move, by 8.9 amu^½ Å in mass-weighted distance, and give 0.35 eV to phonons, so the emission peaks at 1.69 eV. Of that relaxation, 0.08 eV is the correction for the cell's size, mostly for the ions' polarisation beyond it. The motion and its forces are only those within the cell. By the forces that set off that motion, the phonons' mean energy is 36 meV, and so the Huang–Rhys factor is 9.8. That makes the band 0.26 eV wide at half its height in the cold, and 0.34 eV at 300 K. The two states' parabolas cross 2.0 eV up, which is the classical barrier to capture without light. Any error in HSE06's gap passes into these energies.", "At a charge of +4, +2, +1 and 0 at least one starting structure didn't settle, or rearranged the whole cell, and is left out. Where Co has a partly filled d or f shell, its levels are less sure, since r²SCAN misplaces such a shell. The spin isn't settled, since with two unpaired electrons the charge of −2 lies only about 0.08 eV higher than with none. That near the conduction-band bottom, and at so high a charge, (−1/−2) may not lie in the gap at all, given the error of the correction for the cell's size.", "These further numbers aren't settled. A state at a charge of +4 isn't counted, since the whole cell rearranged, and some of the charge is in a band. If it is counted, then by r²SCAN's own states, at +4, +2, +1, 0, −1 and −2, the uncounted state at a charge of +4 misses being stable by 4.29 eV. A carrier in a wide orbital is counted from its band edge there, and moves with it from r²SCAN to HSE06. The energy of so spread a hole depends on the cell. At its one k-point, the perfect crystal's highest filled level lies 0.09 eV below the valence-band top.", "The remaining notes are on the crystal's structure and ground state.", "Only estimates put some other structures of this formula higher, so one may still be lower. They rest partly on stored DFT results in our DFT code's r²SCAN+rVV10, shifted by a fit to the scale of our DFT code's r²SCAN, and partly on a structure that a learned potential relaxed, and DFT didn't."]}, "run_times": {"this_property": ["Our DFT code, r²SCAN single point (24 atoms, 28 k-points): 29 s on 4 vCPUs (Intel Xeon).", "Our DFT code, HSE06 single point with band energies (24 atoms, 28 k-points, bands at 2 k-points): 3.8 min on 16 vCPUs (AMD EPYC).", "Our DFT code, r²SCAN single point with band energies (24 atoms, 54 k-points, bands at 4 k-points): 52 s on 4 vCPUs (Intel Xeon).", "Our DFT code, r²SCAN DFPT Γ-point phonons, permittivity and Born charges with their ground state (24 atoms, 32 k-points, further k-points of its own for the field's response): 95 s on 16 vCPUs (AMD EPYC).", "pydefect, finite-size charge corrections, 38 runs: 1 to 3 s each on 4 vCPUs, summing to 72 s.", "Its runs, timed or not, include those on the perfect crystal, and any on an element, but not those behind its hull of competing phases."]}}